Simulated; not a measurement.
{"formula": "Rb2UI2Cl4", "space_group": "I4/mmm", "property": "electric field gradients and quadrupole couplings", "method": {"name": "r²SCAN+U (U = 1 eV on uranium)", "program": "dft", "known_error": "In our tests on 74 crystals, none a known magnet or with a U, 83 quadrupole couplings lay typically 10% from the measured ones, but small ones can be far off, and in four salts with nearly degenerate d orbitals Fe's Mössbauer splittings were mostly 1.6 to 3 times too large."}, "notes": ["The gradients are for atoms at rest. Vzz is the tensor's principal value of largest size. A coupling is the size of eQVzz/h, for the isotope's tabulated quadrupole moment Q (Stone, IAEA, INDC(NDS)-0833, 2021).", "Spin–orbit coupling is left out, which can move the gradients at and beside U and I. In our tests it moved some heavy elements' by next to nothing, and Bi's in Bi₂Se₃ by over half.", "The gradients are those of the magnetic state, whose order, uneven filling of the orbitals or slight distortion can give a site a gradient or an asymmetry that the structure's symmetry forbids. Where it makes a site's atoms differ, the largest is given. An NQR line leaves out the hyperfine field of that order, which would split it.", "The remaining notes are on the crystal's structure and ground state.", "The ground state's moments on uranium are the spins alone, without the orbital moments that spin–orbit coupling brings. The real moments on uranium, and their order, may be quite different, or they may vanish.", "In our tests on UO₂, CeO₂ and CeF₃, the gap in r²SCAN+U was about 1 to 3 eV too narrow (against the measured gaps in Chen and Kaltsoyannis, J. Phys. Chem. C 126, 11426, 2022; Lukens et al., Chemical Science, 2023; and Itoh et al., Journal of Luminescence, 2009).", "With spin–orbit coupling a gap in r²SCAN+U is usually too narrow, so it needn't be nearer the real one than the gap without.", "r²SCAN+U can choose the wrong magnetic order, or give one to a crystal that really has none."], "caution": "Some of these results are doubtful; see the notes after them.", "structure": {"cell": {"a": 7.665, "c": 11.626}, "sites": [["Rb", "4d", 0, 0.5, 0.25], ["U", "2a", 0, 0, 0], ["I", "4e", 0, 0, 0.264], ["Cl", "8h", 0.2398, 0.2398, 0]], "relaxed_in": "r²SCAN+U (U = 1 eV on uranium)", "starting_structure": "a calculated one from the Alexandria database"}, "values": {"sites": {"Rb": {"Vzz_1e21_V_per_m2": 1.6, "asymmetry": 0.0, "isotope": "87Rb", "quadrupole_coupling_size_MHz": 5.17, "highest_NQR_line_MHz": 2.59}, "U": {"Vzz_1e21_V_per_m2": null}, "I": {"Vzz_1e21_V_per_m2": 8.79, "asymmetry": 0.0, "isotope": "127I", "quadrupole_coupling_size_MHz": 146, "highest_NQR_line_MHz": 43.9}, "Cl": {"Vzz_1e21_V_per_m2": 1.89, "asymmetry": 0.87, "Vzz_axis": "at right angles to c (towards a neighbouring U)", "isotope": "35Cl", "quadrupole_coupling_size_MHz": 3.72, "highest_NQR_line_MHz": 2.09}}}, "ground_state": {"method": "r²SCAN+U", "program": "dft", "energy_above_hull_meV_per_atom": 15, "magnetic_order": "ferromagnetic", "kind_of_order_is_decided_in_this_method": false}, "notes_on_the_results": {"notes": ["In 10²¹ V/m², Vzz comes out as +19.4 (asymmetry 0.00) at U. That isn't given as a value, since the f shell may be partly filled, and this calculation can't be relied on for which of its orbitals are filled.", "By Löwdin's projections, Cl's p orbital along the axis of Vzz holds 1.75 electrons, and the two across it 1.84 each on average. These counts move charge from anions to cations, so they compare only between sites with like neighbours, and to about 0.03 electron. In our tests an imbalance of under 0.2 electron followed the gradient poorly.", "Where the asymmetry is near 1, Vzz's sign and axis say little.", "The remaining notes are on the crystal's structure and ground state.", "The magnetic order is undecided, since the lowest states are too close to rank with confidence. The spins lie 7.7 Å or more apart and hardly couple, so they would be paramagnetic at all but the lowest temperatures.", "The electrons with a U may settle in several states, and this is the lowest that a search found in this cell."]}, "run_times": {"this_property": ["r²SCAN+U single point with electric field gradients (9 atoms, 128 k-points, spin-polarised): 52 s on 4 vCPUs (Intel Xeon).", "r²SCAN+U single point (9 atoms, 128 k-points, spin-polarised): 57 s on 4 vCPUs (Intel Xeon).", "Together these used 7.3 vCPU-minutes."]}}